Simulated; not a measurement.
{"formula": "C8H8N2O", "space_group": "P-1", "property": "effective masses", "method": {"name": "r²SCAN+rVV10 without spin–orbit coupling or phonons, as the bare bands' conductivity masses, averaged over each edge's carriers at 300 K", "program": "The DFT code and BoltzTraP2 26.3.1"}, "notes": ["A carrier's mass is the harmonic mean over directions.", "The distance to the next band is the least at one k-point, among the states within 0.1 eV of the edge.", "Values are capped at 50 mₑ. A heavier mass is only rough, and the interpolation's noise can make it far too light.", "Coordinates of k are in the reciprocal axes of the conventional cell.", "The remaining notes are on the crystal's structure and ground state.", "In a crystal of molecules, the gap in r²SCAN+rVV10 was typically 35 to 45% narrower than by G₀W₀ in our tests."], "caution": "Some of these results are doubtful; see the notes after them.", "structure": {"cell": {"a": 3.798, "b": 7.207, "c": 12.555, "alpha": 77.67, "beta": 89.58, "gamma": 90.12}, "sites": [["C", "2i", 0.0142, 0.1612, 0.3776], ["C", "2i", 0.0226, 0.4419, 0.2179], ["C", "2i", 0.0323, 0.7211, 0.0592], ["C", "2i", 0.0705, 0.6404, 0.6764], ["C", "2i", 0.0655, 0.369, 0.8262], ["C", "2i", 0.2487, 0.2664, 0.7609], ["C", "2i", 0.3509, 0.351, 0.6509], ["C", "2i", 0.3534, 0.0774, 0.8031], ["H", "2i", 0.1688, 0.856, 0.0551], ["H", "2i", 0.1521, 0.1592, 0.4539], ["H", "2i", 0.1662, 0.3579, 0.1704], ["H", "2i", 0.1751, 0.0936, 0.3249], ["H", "2i", 0.2014, 0.2453, 0.9917], ["H", "2i", 0.2007, 0.6289, 0.0229], ["H", "2i", 0.2273, 0.9221, 0.602], ["H", "2i", 0.3256, 0.6038, 0.5368], ["O", "2i", 0.4777, 0.7301, 0.411], ["N", "2i", 0.2475, 0.5372, 0.6154], ["N", "2i", 0.4448, 0.9239, 0.84]], "relaxed_in": "r²SCAN+rVV10", "starting_structure": "a measured one from the Crystallography Open Database"}, "values": {"electron_mass_mₑ": 2.5, "electron_masses_by_direction_mₑ": {"at 23° from the normal to the ac plane": 1.4, "at 21° from the normal to the bc plane": 3.2, "at 13° from c": 7.9}, "electron_density_of_states_mass_mₑ": 2.7, "effective_density_of_conduction_states_at_300_K_per_cm3": 1.1e+20, "conduction_bottom_at": "Γ", "distance_to_the_next_conduction_band_eV": 0.02, "hole_mass_mₑ": 3.7, "hole_masses_by_direction_mₑ": {"at 9° from b": 1.9, "at 9° from a": 3.7, "normal to the ab plane": "over 50"}, "hole_density_of_states_mass_mₑ": 4.0, "effective_density_of_valence_states_at_300_K_per_cm3": 2e+20, "valence_top_at": "zone-boundary point k = (0.5, 0, 0)", "distance_to_the_next_valence_band_eV": 0.15}, "ground_state": {"method": "r²SCAN+rVV10", "program": "dft", "energy_above_hull_meV_per_atom": 171, "magnetic_order": "none"}, "notes_on_the_results": {"notes": ["Holes, whose edge lies at the zone-boundary point k = (0.5, 0, 0): 1.89 mₑ at 9° from b, 3.67 at 9° from a and 200 normal to the ab plane, with a harmonic mean of 3.72. Their density-of-states mass, with all bands and valleys, is 4.01 mₑ. At the edge's own wavevector, the next band lies 0.20 eV lower. Among the states within 0.1 eV of the edge, that vertical distance falls to about 0.15 eV.", "The remaining notes are on the crystal's structure and ground state.", "Its volume ends 9% smaller than in the measured structure from which it began. The calculation leaves out thermal and zero-point expansion."], "on_the_method": {"known_error": "We have no test on crystals of molecules or on bands as narrow as its holes', whose masses depend strongly on the functional, and whose real carriers often hop as small polarons."}}, "run_times": {"this_property": ["r²SCAN+rVV10 single point with band energies, 5 runs (38 atoms, 30 k-points): from 9 s (bands at 82 k-points) to 27 s (bands at 320 k-points) on 16 vCPUs (AMD EPYC), summing to 97 s.", "BoltzTraP2, band interpolation and Boltzmann transport (38 atoms, 4 bands, 608 irreducible k-points): 8 s on 4 vCPUs (AMD EPYC).", "Together these used 26 vCPU-minutes."]}}